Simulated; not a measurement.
{"formula": "RbCeCdTe3", "space_group": "Cmcm", "property": "relaxed structure and formation energy", "method": {"name": "r²SCAN+rVV10", "program": "dft", "known_error": "On compounds with a large volume per atom in our tests, it missed measured formation enthalpies by 0.06 eV per atom and volumes by 1.7% on average. Its competing phases and elements may have used any of our builds. Put on one zero, their energies agreed within 0.13 meV per atom in nine of ten, but about one magnetic run in fifty ended in another state."}, "notes": ["A learned potential took the relaxation's first steps, and DFT finished it. No distortion of lower symmetry was looked for, except any that an order of spins or orbitals brings, so the crystal may be unstable against one.", "The values with spin–orbit coupling rest on a further run, with no atom moved and the spins started along c. All the others leave it out.", "The hull is built from a list of measured and predicted phases of these elements, in the same method. Most of those were relaxed by a learned potential and then loosely by DFT, which in a few left the potential's cell as it was.", "A label such as Te1 counts that element's sites, in the structure's order.", "The formation energy is relative to bcc Rb, fcc Ce, hcp Cd and trigonal Te.", "Our list of phases has no other structure of this formula, so none was compared.", "r²SCAN leaves the 4f electron of trivalent Ce at the Fermi level, which can make an insulator a metal. A partly filled 4f shell has several states in r²SCAN, and a calculation can end in one that is up to 0.1 eV per atom above the lowest.", "Its gap is called direct or indirect in the zone of the magnetic cell, which is twice as large as the crystal's primitive cell and folds its bands.", "r²SCAN+rVV10 can choose the wrong magnetic order, or give one to a crystal that really has none.", "The moment on Ce is the spin alone, without the orbital moment, which opposes the spin and is usually larger."], "caution": "Some of these results are doubtful; see the notes after them.", "values": {"formation_energy_eV_per_atom": -1.291, "energy_above_hull_meV_per_atom": 0, "cohesive_energy_eV_per_atom": 3.63, "band_gap_eV": 1.07, "gap_is_direct": true, "least_direct_gap_eV": 1.07, "density_g_per_cm3": 5.41, "volume_Å3_per_atom": 36.9, "magnetic_order": "antiferromagnetic", "kind_of_order_is_decided_in_this_method": true, "net_moment_μB_per_formula_unit": 0.0, "formation_energy_with_spin_orbit_eV_per_atom": -1.284, "band_gap_with_spin_orbit_eV": 1.01, "dimensions_of_bonding": 3, "is_polar": false, "nearest_neighbours_Å": {"Cd–Te": 2.8, "Ce–Te": 3.21, "Rb–Te": 3.66}, "neighbours": {"Rb": "8 Te (2 at 3.66, 4 at 3.77 and 2 at 4.13 Å) and 2 Cd at 4.09 Å", "Ce": "6 Te (4 at 3.21 and 2 at 3.23 Å) [CeTe₆ octahedron]", "Cd": "4 Te (2 at 2.80 and 2 at 2.89 Å) [CdTe₄ tetrahedron, angles 106 to 114°]", "Te1": "2 Cd at 2.89 Å (106° apart), 2 Ce at 3.23 Å and 2 Rb at 3.66 Å", "Te2": "1 Cd at 2.80 Å, 2 Ce at 3.21 Å and 3 Rb (2 at 3.77 and 1 at 4.13 Å)"}, "shortest_distances_of_other_pairs_Å": {"Ce–Cd": 3.84}, "lowest_mixture_of_other_formulas": [{"formula": "RbCeTe2", "space_group": "R-3m", "share_of_atoms": 0.667, "formation_energy_eV_per_atom": -1.664, "structure_is_from": "the Materials Project"}, {"formula": "CdTe", "space_group": "F-43m", "share_of_atoms": 0.333, "formation_energy_eV_per_atom": -0.517, "structure_is_from": "the Materials Project"}], "energy_above_that_mixture_meV_per_atom": -9}, "structure": {"cell": {"a": 4.613, "b": 15.912, "c": 12.066}, "sites": [["Rb", "4c", 0, 0.2496, 0.25], ["Ce", "4a", 0, 0, 0], ["Cd", "4c", 0, 0.5372, 0.25], ["Te", "4c", 0, 0.9281, 0.25], ["Te", "8f", 0, 0.3663, 0.5558]], "relaxed_in": "r²SCAN+rVV10", "before_relaxation": {"source": "a calculated one from the Open Quantum Materials Database", "space_group": "Cmcm", "cell": {"a": 4.634, "b": 16.423, "c": 12.217}, "sites": [["Rb", "4c", 0, 0.2489, 0.25], ["Ce", "4a", 0, 0, 0], ["Cd", "4c", 0, 0.5368, 0.25], ["Te", "4c", 0, 0.9282, 0.25], ["Te", "8f", 0, 0.3681, 0.5567]]}}, "notes_on_the_results": {"notes": ["Through its 6 Te, Ce shares edges with 2 Ce and 4 Cd, and corners with 2 Ce (Ce–Te–Ce 138°). Through its 4 Te, Cd shares edges with 4 Ce, and corners with 2 Cd (Cd–Te–Cd 106°). That count leaves out Rb.", "Beside the open 4f shell of trivalent Ce, the gap in r²SCAN+rVV10 usually opens at the 4f levels, and one of this size was typically a third of HSE06's in our tests."]}, "run_times": {"relaxation_and_ground_state": ["The learned potential PET-MAD, first guess at the structure, which DFT may not use (12 atoms): 9 s on 4 vCPUs (AMD EPYC).", "r²SCAN+rVV10 single point, 2 runs (12 atoms, spin-polarised): 62 s (40 k-points, light settings) and 3.6 min (24 k-points) on 4 vCPUs (Intel Xeon).", "r²SCAN+rVV10 single point, 12 runs (spin-polarised): from 27 s (12 atoms, 60 k-points, light settings) to 7.7 min (24 atoms, 20 k-points, light settings) on 16 vCPUs, summing to 27 min.", "r²SCAN+rVV10 relaxation, with its SCF unconverged (12 atoms, 40 k-points, spin-polarised): 2.9 min on 16 vCPUs (Intel Xeon).", "r²SCAN+rVV10 relaxation, 3 runs (spin-polarised): from 4.0 min (12 atoms, 96 k-points, 2 steps) to 12 min (12 atoms, 40 k-points, 10 steps) on 16 vCPUs (Intel Xeon), summing to 22 min.", "r²SCAN+rVV10 single point (12 atoms, 40 k-points, light settings): 12 s on 4 vCPUs (Intel Xeon).", "r²SCAN+rVV10 single point (48 atoms, 36 k-points, spin-polarised, light settings): 3.1 min on 16 vCPUs (Intel Xeon).", "r²SCAN+rVV10 single point with band energies, 3 runs (24 atoms, spin-polarised): from 1.9 min (8 k-points, bands at 13 k-points) to 4.9 min (48 k-points, bands at 57 k-points) on 16 vCPUs (Intel Xeon), summing to 11 min.", "r²SCAN+rVV10+SOC single point with band energies (24 atoms, 8 k-points, bands at 13 k-points): 2.6 min on 16 vCPUs (Intel Xeon).", "Together these used 19 vCPU-hours."]}}